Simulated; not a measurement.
{"formula": "Cs5Au2O", "space_group": "Cmcm", "property": "Mössbauer parameters", "of": {"nucleus": "197Au"}, "method": {"name": "r²SCAN", "program": "dft", "known_error": "In our tests on ten salts, and no alloy, its splittings missed the measured ones by 0.4 mm/s on average, and by as much where they were small."}, "notes": ["The parameters are for atoms at rest. They are calculated with harder PAW data than usual. Velocities are for the γ ray of 77.3 keV.", "The hyperfine field rests on the calculated magnetic order, leaves out its orbital and dipolar parts, which can be as large, and isn't given as a value. It has hardly been tested at this nucleus, and may be several times off.", "Spin–orbit coupling is left out, which can move the gradients at and beside Au. In our tests it moved some heavy elements' by next to nothing, and Bi's in Bi₂Se₃ by over half.", "The line was fitted to shifts from −1.47 to +2.45 mm/s, so one outside that range may be further off.", "The remaining notes are on the crystal's structure and ground state.", "r²SCAN can give a metal moments that are too large, or that the real one lacks, and can choose the wrong order."], "caution": "Some of these results are doubtful; see the notes after them.", "structure": {"cell": {"a": 6.776, "b": 16, "c": 15.767}, "sites": [["Cs", "4c", 0, 0.1969, 0.25], ["Cs", "8f", 0, 0.1973, 0.6212], ["Cs", "8f", 0, 0.4429, 0.627], ["Au", "8f", 0, 0.3317, 0.0679], ["O", "4c", 0, 0.6794, 0.25]], "relaxed_in": "r²SCAN", "starting_structure": "a calculated one from the Alexandria database"}, "values": {"sites": {"Au": {"isomer_shift_mm_per_s": null, "quadrupole_splitting_mm_per_s": null, "contact_hyperfine_field_T": null}}}, "ground_state": {"method": "r²SCAN", "program": "dft", "energy_above_hull_meV_per_atom": 70, "magnetic_order": "ferromagnetic", "kind_of_order_is_decided_in_this_method": false}, "notes_on_the_results": {"notes": ["At Au the isomer shift comes out as +8.51 mm/s.", "At Au the quadrupole splitting comes out as 0.27 mm/s in size. That isn't given as a value, since a coarser mesh of k-points changes it by 0.16 mm/s.", "At Au the calculation gives a contact hyperfine field of zero.", "The isomer shift is against a source in Pt, from the density at the nucleus by a straight line that is fitted to the measured shifts of 12 sites. It misses those by nearly a fifth of their range, so the shift isn't given as a value.", "The remaining notes are on the crystal's structure and ground state.", "The magnetic order is undecided, since a rougher run with opposed spins, which are slight within the atomic spheres, ended near or below parallel spins and wasn't followed up."]}, "run_times": {"this_property": ["r²SCAN single point with electric field gradients, 2 runs (16 atoms, spin-polarised, 800 eV cutoff): 5.6 min (144 k-points) and 26 min (240 k-points) on 16 vCPUs (Intel Xeon)."]}}